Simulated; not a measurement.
{"formula": "RbTlSiSe3", "space_group": "C2/m", "property": "Bader charges", "method": {"name": "r²SCAN+rVV10, with Bader's analysis of the density", "program": "our DFT code", "known_error": "In our tests on over 100 crystals, our DFT code's and VASP's mean charges of an element differed by 0.01 e in the median, and by about 0.3 e at most, in perchlorates, where our DFT code's match a calculation with all the electrons."}, "notes": ["A Bader charge is not an oxidation state: in a salt it's usually smaller, and in an alloy it also counts how the atoms share the space.", "Our own script averages the atoms' charges, and gives any maximum of the density on a bond between two like atoms of a non-metal or metalloid to those atoms.", "The values leave out spin–orbit coupling.", "The remaining notes are on the crystal's structure and ground state.", "The gap in r²SCAN+rVV10 is typically 20 to 30% too narrow, by our tests."], "values": {"mean_charges_e": {"Rb": 0.82, "Tl": 0.55, "Si": 2.21, "Se": -1.2}, "mean_basin_volumes_Å3": {"Rb": 28.7, "Tl": 32.5, "Si": 8.5, "Se": 38.2}}, "structure": {"cell": {"a": 13.192, "b": 6.948, "c": 9.682, "beta": 123.85}, "sites": [["Rb", "4i", 0.2045, 0, 0.827], ["Tl", "4i", 0.3951, 0, 0.607], ["Si", "4i", 0.1146, 0, 0.1845], ["Se", "4g", 0, 0.2485, 0], ["Se", "4i", 0.1078, 0, 0.4092], ["Se", "4i", 0.3042, 0, 0.2419]], "relaxed_in": "r²SCAN+rVV10", "starting_structure": "a calculated one from the Open Quantum Materials Database"}, "ground_state": {"method": "r²SCAN+rVV10", "program": "our DFT code", "energy_above_hull_meV_per_atom": 0, "magnetic_order": "none"}, "run_times": {"this_property": ["Our DFT code, r²SCAN+rVV10 single point with Bader charges (12 atoms, 108 k-points): 17 s on 16 vCPUs (Intel Xeon)."]}}